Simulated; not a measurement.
{"formula": "BiInSe2", "space_group": "R3m", "property": "Seebeck coefficient against doping and temperature", "of": {"carriers": "electrons"}, "method": {"name": "Boltzmann equation at a constant relaxation time, on r²SCAN's bands with spin–orbit coupling and without rVV10", "program": "The DFT code and BoltzTraP2 26.3.1", "known_error": "In our tests on 18 doped crystals with gaps under 1 eV in r²SCAN, it missed 76 measured coefficients by 24 μV/K in the median, and nine in ten by under 100."}, "notes": ["BoltzTraP2 interpolated the bands from 640 k-points that symmetry leaves distinct, and misses further points near the edges by about 2 meV.", "Each mass is that of one parabolic band with as many electrons and the same conductivity or Seebeck coefficient. Those are of the electrons alone, and count the undoped crystal's own among them.", "The values without an axis are for grains of all orientations side by side.", "While one sign of carrier conducts, the coefficient depends on how the relaxation time changes with energy, and not on its length. The second set of values has scattering in proportion to the density of states, which in doped crystals missed measurements by more, nearly always falling short, and sometimes had the wrong sign.", "Doping only moves the Fermi level in the static crystal's bands, which is crude at 10²¹ per cm³. Phonon drag and polarons are left out, and whether the crystal can be so doped or so heated isn't calculated.", "The remaining notes are on the crystal's structure and ground state.", "The ground state's two gaps alone don't show whether spin–orbit coupling has inverted the bands.", "Without spin–orbit coupling, the gap in r²SCAN+rVV10 of a compound of Pb, Bi or Po can be far wider than the real one, as it is in PbTe and Bi₂Te₃.", "With spin–orbit coupling a gap in r²SCAN+rVV10 is usually too narrow, unless the bands are inverted, so it needn't be nearer the real one than the gap without."], "caution": "Some of these results are doubtful; see the notes after them.", "structure": {"cell": {"a": 4.157, "c": 23.44}, "sites": [["Bi", "3a", 0, 0, 0], ["In", "3a", 0, 0, 0.1759], ["Se", "3a", 0, 0, 0.4023], ["Se", "3a", 0, 0, 0.5879]], "relaxed_in": "r²SCAN+rVV10", "starting_structure": "a calculated one from the Alexandria database"}, "values": {"net_doping_per_cm3": [1e+18, 1e+19, 1e+20, 1e+21], "seebeck_coefficient_microvolt_per_K": {"300 K": [-322, -153, -87, -37], "600 K": [-25, -226, -161, -72], "900 K": [24, -53, -205, -102]}, "seebeck_coefficient_with_scattering_by_density_of_states_microvolt_per_K": {"300 K": [-280, -98, -1, -1], "600 K": [-77, -142, -34, -4], "900 K": [-43, -68, -71, -11]}, "seebeck_coefficient_by_axis_microvolt_per_K": {"a": {"300 K": [-323, -151, -75, -36], "600 K": [-58, -222, -146, -72], "900 K": [-2, -72, -194, -101]}, "c": {"300 K": [-320, -162, -124, -37], "600 K": [68, -237, -201, -73], "900 K": [77, -11, -230, -102]}}, "conductivity_over_relaxation_time_1e18_per_ohm_m_s": {"300 K": [0.2, 1.8, 11, 73], "600 K": [0.84, 1.5, 11, 70], "900 K": [3.4, 3.5, 9.6, 64]}, "conductivity_over_relaxation_time_by_axis_1e18_per_ohm_m_s": {"a": {"300 K": [0.25, 2.2, 13, 69], "600 K": [0.93, 1.8, 11, 66], "900 K": [3.5, 3.6, 10, 61]}, "c": {"300 K": [0.1, 0.9, 8.5, 82], "600 K": [0.67, 1.0, 8.8, 77], "900 K": [3.3, 3.3, 8.7, 69]}}, "undoped_seebeck_coefficient_microvolt_per_K": {"300 K": 5, "600 K": 28, "900 K": 32}, "undoped_seebeck_coefficient_with_scattering_by_density_of_states_microvolt_per_K": {"300 K": -16, "600 K": -50, "900 K": -40}, "undoped_seebeck_coefficient_by_axis_microvolt_per_K": {"a": {"300 K": -26, "600 K": -9, "900 K": 7}, "c": {"300 K": 122, "600 K": 127, "900 K": 86}}, "undoped_conductivity_over_relaxation_time_1e18_per_ohm_m_s": {"300 K": 0.041, "600 K": 0.83, "900 K": 3.4}, "undoped_conductivity_over_relaxation_time_by_axis_1e18_per_ohm_m_s": {"a": {"300 K": 0.049, "600 K": 0.91, "900 K": 3.5}, "c": {"300 K": 0.026, "600 K": 0.69, "900 K": 3.3}}, "undoped_carriers_of_each_sign_per_cm3": {"300 K": 1e+17, "600 K": 3e+18, "900 K": 1.6e+19}, "fermi_level_above_the_conduction_band_bottom_eV": {"300 K": [-0.04, 0.03, 0.16, 0.4], "600 K": [-0.09, -0.02, 0.13, 0.38], "900 K": [-0.08, -0.06, 0.08, 0.35]}, "conductivity_mass_in_electron_masses": {"300 K": [0.14, 0.16, 0.25, 0.38], "600 K": [0.2, 0.21, 0.27, 0.41], "900 K": [0.27, 0.28, 0.31, 0.44]}, "seebeck_mass_in_electron_masses": {"300 K": [0.29, 0.29, 0.66, 1.2], "600 K": [0.45, 0.48, 0.73, 1.2], "900 K": [0.71, 0.72, 0.85, 1.2]}, "highest_power_factor_over_relaxation_time_1e10_W_per_m_K2_s": {"300 K": 11, "600 K": 38, "900 K": 68}, "doping_at_that_power_factor_per_cm3": {"300 K": 4e+20, "600 K": 5e+20, "900 K": 7e+20}, "seebeck_coefficient_at_that_power_factor_microvolt_per_K": {"300 K": -58, "600 K": -95, "900 K": -122}, "with_a_coefficient_of_at_least_100_microvolt_per_K": {"highest_power_factor_over_relaxation_time_1e10_W_per_m_K2_s": {"300 K": 5.5, "600 K": 38}, "doping_at_that_power_factor_per_cm3": {"300 K": 4e+19, "600 K": 4e+20}, "seebeck_coefficient_at_that_power_factor_microvolt_per_K": {"300 K": -100, "600 K": -101}}, "gap_of_these_bands_eV": 0.21}, "ground_state": {"method": "r²SCAN+rVV10", "program": "dft", "energy_above_hull_meV_per_atom": 115, "magnetic_order": "none"}, "notes_on_the_results": {"notes": ["The undoped crystal's own electrons and holes change the coefficient by 10 μV/K or more up to 10¹⁸ per cm³ at 300 K, up to 10¹⁹ at 600 K and up to 10²⁰ at 900 K, and the second set's often at heavier doping and lower temperature too. Those values, of which some even have their sign reversed, hang on the gap, and on giving electrons and holes the same relaxation time. r²SCAN usually makes a gap too narrow. HSE06 gives these bands a gap of 0.20 eV.", "The bands have a gap of 0.21 eV, against a gap of 0.54 eV without spin–orbit coupling.", "Within 0.3 eV of their bottom, the conduction bands have minima at a point near k = (0, 0.06, 0.11) (one valley, in one spin–orbit branch), at a point near k = (0.46, 0, 0.99) (6 valleys, in one spin–orbit branch, 0.14 eV higher) and at a point near k = (0.19, 0.4, 0.99) (6 valleys, in one spin–orbit branch, 0.22 eV higher). Here k is in the reciprocal axes of the conventional cell. Valleys with a barrier of under 15 meV between them count as one. Where the coupling parts the spins, a valley that is named for a point may lie beside it.", "The undoped values hang on the gap, and the coefficient above all on the assumption that electrons and holes have the same relaxation time. At 300, 600 and 900 K the two sets disagree even in its sign, so the bands alone don't settle it.", "The highest power factor is sought among the dopings of 10¹⁷ to 10²¹ per cm³ that give the coefficient the carriers' own sign, and leave the Fermi level within 0.5 eV of the gap. At 300 and 600 K its coefficient is under 100 μV/K in size, so the carriers' own conduction of heat would leave a poor thermoelectric.", "The remaining notes are on the crystal's structure and ground state.", "Another structure of this formula, one built by analogy with a form of TlBiSe₂, in space group R-3m, lies 26 meV per atom below the crystal."]}, "run_times": {"this_property": ["r²SCAN single point, 2 runs (4 atoms): 6 s (100 k-points) and 9 s (392 k-points) on 4 vCPUs (AMD EPYC).", "r²SCAN single point with band energies, 4 runs (4 atoms, 242 k-points): from 8 s (bands at 15 k-points) to 17 s (bands at 150 k-points) on 4 vCPUs (AMD EPYC), summing to 44 s.", "r²SCAN+SOC single point with band energies (4 atoms, 196 k-points, bands at 48 k-points): 23 s on 4 vCPUs (AMD EPYC).", "r²SCAN+SOC single point with band energies, 3 runs (4 atoms, 196 k-points): from 17 s (bands at 131 k-points) to 28 s (bands at 260 k-points) on 16 vCPUs (AMD EPYC), summing to 70 s.", "BoltzTraP2, band interpolation and Boltzmann transport (4 atoms, 6 bands, 640 irreducible k-points): 37 s on 4 vCPUs (AMD EPYC).", "BoltzTraP2, band interpolation and search for valleys (4 atoms, 6 bands, 640 irreducible k-points): 33 s on 4 vCPUs (AMD EPYC).", "Together these used 29 vCPU-minutes."]}}